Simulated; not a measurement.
{"formula": "Li2WO4", "space_group": "C2/c", "property": "orbital make-up of the electronic states", "method": {"name": "r²SCAN, with Löwdin's projections of the states", "program": "our DFT code", "known_error": "In our tests on 61 crystals, our DFT code and VASP agreed within 0.05 eV on a centre and 1 point on a share nine times in ten, but another choice of orbitals often changes a share by 10 to 60% of itself, and typically moves a centre by 0.1 eV, or by 0.3 for an early metal's d and 0.7 for a metal's p."}, "notes": ["Our DFT code projects the states on free atoms' orbitals, made orthogonal by Löwdin's method, and our own script averages over energy, so counts and shares are approximate.", "A shell's centre is the mean energy of the middle 80% of its filled states, over all its element's atoms, and its marks are the means around their 10% and 90% points. Its count includes its share of the bonds, so a formally empty shell has one too.", "What a shell has below the lowest energy that is counted, as in the 2s bands of N, O and F, is left out, so its count can be short.", "Energies are from the valence-band top, and states are counted down to −12 eV. A shell may have gaps between its marks, so its centre is a mean and needn't be a level. Weight in a distant band can pull a mark far out, and the centre too.", "The shares of the highest filled and the lowest empty state are means over any states that are degenerate with them. Those within 0.3 eV can differ, since a flatter band nearby can outweigh that state.", "The rest of the states lies in shells that aren't named, such as most elements' outer s, or in no orbital, as between the atoms. Most metals' empty p shells aren't projected on, so their neighbours' counts and shares take in part of that weight.", "These states are calculated without spin–orbit coupling, which would split W 5d.", "The remaining notes are on the crystal's structure and ground state.", "A real form can lie above another if it is made at high pressure or temperature. DFT can also misrank two forms, as r²SCAN puts rutile above anatase, and hcp Co above bcc.", "In a wide-gap oxide of Ti, V, Nb, Ta, Mo or W, the gap in r²SCAN is typically 0 to 15% below the measured edge of absorption, by our tests."], "caution": "The crystal's structure or ground state is in some doubt; see the notes after the results.", "structure": {"cell": {"a": 9.755, "b": 5.917, "c": 4.986, "beta": 91.23}, "sites": [["Li", "8f", 0.1982, 0.1492, 0.2572], ["W", "4e", 0, 0.6732, 0.25], ["O", "8f", 0.1073, 0.3994, 0.0616], ["O", "8f", 0.1273, 0.1417, 0.6212]], "relaxed_in": "r²SCAN", "starting_structure": "a measured one from the Crystallography Open Database"}, "values": {"filled_shells": {"W 5d": {"electrons_per_atom": 3.1, "centre_eV": -3.9, "lower_mark_eV": -5.0, "upper_mark_eV": -2.2}, "O 2p": {"electrons_per_atom": 5.0, "centre_eV": -2.05, "lower_mark_eV": -4.5, "upper_mark_eV": -0.4}}, "shares_within_0.3_eV_of_the_valence_band_top_percent": {"O 2p": 97, "W 5d": 1, "the rest": 2}, "shares_within_0.3_eV_of_the_conduction_band_bottom_percent": {"W 5d": 69, "O 2p": 26, "the rest": 5}, "shares_of_the_highest_filled_state_percent": {"O 2p": 98, "the rest": 1}, "shares_of_the_lowest_empty_state_percent": {"W 5d": 71, "O 2p": 23, "the rest": 6}}, "ground_state": {"method": "r²SCAN", "program": "our DFT code", "energy_above_hull_meV_per_atom": 7, "magnetic_order": "none"}, "notes_on_the_results": {"notes": ["The remaining notes are on the crystal's structure and ground state.", "The crystal lies 7 meV per atom above another structure of this formula, a measured one (COD 2310515) in space group R-3."]}, "run_times": {"this_property": ["Our DFT code, r²SCAN single point with density of states (14 atoms, 5×5×5 k-mesh, 11×11×11 k-mesh for the density of states): 18 s on 16 vCPUs (AMD EPYC)."]}}